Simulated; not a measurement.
{"formula": "YZr3Fe8", "space_group": "R3m", "property": "Bader charges", "method": {"name": "r²SCAN, with Bader's analysis of the density", "program": "our DFT code", "known_error": "In our tests on over 100 crystals, our DFT code's and VASP's mean charges of an element differed by 0.01 e in the median, and by about 0.3 e at most, in perchlorates, where our DFT code's match a calculation with all the electrons."}, "notes": ["Sites are numbered by element in the order of the structure's list, and are given only where an element's atoms differ by 0.05 e or more.", "A Bader charge is not an oxidation state: in a salt it's usually smaller, and in an alloy it also counts how the atoms share the space.", "Our own script averages the atoms' charges, and gives any maximum of the density on a bond between two like atoms of a non-metal or metalloid to those atoms.", "Electrons between the atoms, as in an electride, count as an atom's unless the density has a maximum there.", "The remaining notes are on the crystal's structure and ground state.", "r²SCAN puts the magnetic metals Cr, Fe and Co too low in energy beside many of their compounds, so one that has been made can seem unstable, most of all where that element is among its competing phases.", "r²SCAN can give a metal moments that are too large, or that the real one lacks, and can choose the wrong order."], "values": {"mean_charges_e": {"Y": 1.43, "Zr": 1.29, "Fe": -0.66}, "charges_of_unlike_sites_e": {"Zr1": 1.3, "Zr2": 1.31, "Zr3": 1.24}, "mean_basin_volumes_Å3": {"Y": 14.2, "Zr": 15.0, "Fe": 15.6}}, "structure": {"cell": {"a": 5.065, "c": 24.818}, "sites": [["Y", "3a", 0, 0, 0], ["Zr", "3a", 0, 0, 0.1257], ["Zr", "3a", 0, 0, 0.4998], ["Zr", "3a", 0, 0, 0.624], ["Fe", "3a", 0, 0, 0.3124], ["Fe", "3a", 0, 0, 0.8125], ["Fe", "9b", 0.1662, 0.8338, 0.3971], ["Fe", "9b", 0.1673, 0.8327, 0.8945]], "relaxed_in": "r²SCAN", "starting_structure": "a calculated one from the Alexandria database"}, "ground_state": {"method": "r²SCAN", "program": "our DFT code", "energy_above_hull_meV_per_atom": 18, "magnetic_order": "ferrimagnetic"}, "run_times": {"this_property": ["Our DFT code, r²SCAN single point with Bader charges (12 atoms, 500 k-points, spin-polarised): 33 s on 16 vCPUs (AMD EPYC)."]}}